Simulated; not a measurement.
{"material": "amorphous SiO₂/largely crystalline HfO₂ with an oxide layer of 50% Ca and 50% Y", "family": "dipole layers between amorphous silica and largely crystalline hafnia", "design": {"dopant": "Ca", "codopant": "Y", "share": 50}, "added_cations_1e14_per_cm2": {"Ca": 3.63, "Y": 3.63}, "method": "Learned potentials made this structure. NEP89 quenched the two films, and PET-MAD relaxed them, and then, with every mass set to 25 u, melted the middle of the stack at 5000 K, held it at 3200 K for 4.5 ps, cooled it to 1400 K in 9 ps and then to 100 K, and relaxed it. r²SCAN at 500 eV (PAW, Γ point, dipole correction) then relaxed it for up to 12 steps, towards 0.12 eV/Å. Atoms tagged 0 stayed where the potentials put them, and those tagged 2 moved as one body. The undoped stacks' and crystalline oxides' values were calculated beforehand in the DFT code, with the same PAW files. A threshold shift is the vacuum step of a blank, which is the same stack with a layer of HfO₂, less this stack's.", "check_against_measurements": "This method missed its check: for six elements, differences between mean shifts were 0.32 V off, where 0.25 was allowed and predicting no change gives 0.44. That supports a large change's direction, and not its size. The other quantities are unchecked. No measured shift was compared for Ca. Measured with Y alone, in other stacks: −0.14 V for 0.1 nm of its oxide, and −0.22 V for 0.7 nm (Zheng et al., IEEE Transactions on Electron Devices, 2022).", "limits": "There is no silicon channel, gate metal or fixed charge, and the layer was put at the interface by hand. The potentials have no explicit long-range electrostatics. PET-MAD's energies favour large dipoles more than r²SCAN's do, so it probably exaggerates differences between layers. The slab's free faces can set its gap. The melt's height is fixed by an assumed volume for each oxide, which the added thickness mostly repeats.", "note": "This is one small glass. Its step scatters from glass to glass by 0.6 to 1.2 V, depending on the layer, so only the mean of many is a prediction. A state's shares are as the DFT code divides it among the atoms, and another division would give other shares.", "zero_of_the_shifts": "The blank only adds HfO₂ to HfO₂, which should shift nothing, yet its vacuum step lies 0.26 ± 0.05 V from that of the stack with no layer, for an unknown cause. So the zero of these shifts is unsure by about that much, and those from the blank were mostly more negative than the measured ones.", "threshold_shift_of_all_cells_V": {"mean": -0.735, "standard_error": 0.08, "cells": 128, "mean_from_the_stack_with_no_layer": -0.47}, "r2SCAN": {"vacuum_step_hafnia_less_silica_eV": -0.29, "slab_gap_eV": 3.793, "highest_filled_state_shares": {"O": 0.94, "Si": 0.0, "Hf": 0.05, "Ca": 0.0, "Y": 0.0}, "lowest_empty_state_shares": {"O": 0.44, "Si": 0.0, "Hf": 0.56, "Ca": 0.0, "Y": 0.0}, "threshold_shift_V": -1.385, "largest_force_left_eV_per_angstrom": 2.868, "dopants": {"Ca": {"effective_coordination_number": 5.11, "oxygen_bond_angstrom": 2.366, "share_of_its_oxygens_on_Si": 0.55, "share_of_its_oxygens_on_Hf": 0.55}, "Y": {"effective_coordination_number": 5.84, "oxygen_bond_angstrom": 2.321, "share_of_its_oxygens_on_Si": 0.57, "share_of_its_oxygens_on_Hf": 0.48}}, "Si_O_Si_bridges": 40, "oxygens_on_one_Si": 16, "O_O_bonds": 0}, "structure_from_the_learned_potentials": {"cell_angstrom": [10.5, 10.5, 29.0], "elements": "O O O Si O O O Si Si Si O O O O Si O O O O O O O O O O Si Si O O O Si Si O Si O O Si O O O Si Si Si O Si O O Si O O O O O O O O Si O Si O O Si Si O Si O Si Si O Si O O O Hf O O Hf O O Hf O O O Hf O O Hf Hf Hf O O Hf Hf O O O Hf Hf O O O O O O O Hf O Hf Hf Hf O O O O O O O Hf O O Hf O O Hf O Hf O O O Hf Hf O Hf O O O O O O O O Hf Hf O O O Ca Y Y O O Y Ca O O Y Ca O O O O Ca", "tags": "100111011010110110000010100110101110001000001010011100100010110000110111221221111112122221112211212222122111121212221111221121111111212112222121111111111111111111", "positions_angstrom": [[10.216, 0.398, 12.865], [8.244, 7.063, 5.177], [1.873, 1.411, 6.996], [3.377, 5.379, 11.022], [3.13, 5.469, 12.616], [2.319, 6.209, 10.156], [1.326, 9.439, 7.265], [6.314, 4.973, 10.642], [10.09, 2.795, 9.581], [7.905, 9.722, 8.472], [4.602, 1.64, 14.229], [9.821, 8.393, 6.455], [6.94, 4.762, 12.071], [0.609, 2.832, 13.559], [4.308, 3.884, 6.386], [4.61, 9.404, 14.436], [3.215, 0.223, 12.323], [9.495, 9.501, 8.802], [7.973, 9.884, 5.262], [5.726, 4.216, 5.662], [7.394, 2.097, 5.529], [3.8, 10.243, 7.49], [8.709, 2.747, 12.627], [7.485, 3.846, 7.579], [7.307, 5.625, 9.481], [7.238, 3.66, 5.966], [0.405, 1.994, 6.746], [2.468, 0.195, 14.855], [5.78, 3.505, 10.053], [1.698, 5.361, 7.732], [6.18, 9.872, 11.146], [2.68, 9.256, 8.113], [3.264, 3.866, 10.437], [3.296, 9.616, 11.086], [0.102, 2.179, 10.9], [7.784, 0.582, 7.592], [1.443, 4.853, 6.202], [3.001, 4.612, 5.691], [4.928, 5.9, 10.811], [8.394, 4.509, 5.187], [8.338, 4.94, 8.437], [3.43, 1.327, 7.386], [1.965, 6.646, 8.671], [0.536, 7.417, 8.728], [10.106, 1.965, 12.614], [4.382, 4.26, 7.989], [9.419, 4.213, 9.475], [0.031, 8.687, 7.858], [7.431, 8.528, 7.434], [2.366, 9.676, 9.701], [4.75, 9.828, 10.408], [6.552, 0.711, 11.951], [0.649, 3.451, 6.109], [0.347, 5.81, 5.398], [7.21, 9.742, 9.88], [4.195, 2.248, 6.298], [9.213, 5.822, 5.714], [9.158, 5.789, 7.34], [3.78, 0.299, 13.906], [9.852, 1.128, 5.865], [2.434, 7.122, 14.432], [0.712, 3.482, 15.061], [8.248, 0.815, 6.038], [3.086, 7.684, 8.053], [8.273, 8.459, 6.019], [10.147, 2.132, 8.141], [1.845, 5.795, 13.682], [4.333, 3.337, 9.335], [3.798, 1.894, 8.858], [7.602, 0.61, 16.116], [0.414, 5.882, 13.051], [6.355, 8.619, 12.179], [9.205, 1.023, 21.547], [5.282, 9.859, 22.248], [0.984, 5.917, 17.552], [4.008, 2.717, 23.445], [5.481, 6.18, 21.935], [6.227, 2.847, 19.627], [9.476, 7.937, 21.009], [1.054, 4.586, 19.301], [10.071, 3.532, 18.069], [1.52, 6.472, 20.047], [0.979, 2.42, 19.97], [2.901, 7.742, 23.192], [5.303, 6.873, 15.336], [1.113, 4.393, 21.752], [5.375, 2.647, 21.905], [7.835, 0.98, 23.083], [0.444, 6.389, 21.735], [2.786, 9.314, 19.686], [8.567, 1.745, 18.979], [6.399, 0.683, 19.06], [2.661, 4.396, 23.055], [3.462, 9.697, 23.64], [8.954, 3.699, 21.283], [7.19, 6.906, 20.891], [0.043, 2.591, 22.012], [4.594, 4.149, 19.11], [6.081, 8.128, 22.737], [6.93, 5.967, 23.432], [3.868, 4.3, 21.41], [6.396, 4.365, 21.528], [3.527, 7.824, 17.502], [8.795, 9.501, 23.046], [1.207, 8.337, 22.282], [9.567, 5.484, 17.21], [1.752, 0.669, 17.887], [2.442, 0.828, 19.73], [8.253, 3.638, 19.369], [8.056, 7.601, 22.607], [6.289, 7.622, 17.951], [9.204, 2.65, 23.565], [4.997, 4.59, 17.204], [1.53, 2.726, 23.617], [1.632, 6.151, 23.496], [1.185, 0.734, 22.077], [0.221, 10.142, 19.567], [5.209, 8.678, 16.449], [1.007, 2.405, 16.209], [7.616, 1.199, 14.643], [10.293, 9.83, 21.484], [3.935, 7.77, 21.534], [5.63, 9.443, 20.262], [4.398, 8.121, 19.387], [6.219, 0.037, 23.823], [6.516, 5.449, 16.19], [8.348, 6.572, 15.872], [3.965, 1.916, 19.066], [4.85, 6.088, 19.773], [7.863, 7.878, 19.25], [10.365, 1.464, 17.935], [7.159, 9.481, 15.929], [7.967, 4.293, 22.93], [9.602, 5.379, 19.526], [6.498, 0.918, 21.518], [2.76, 4.214, 18.405], [7.664, 4.83, 17.819], [6.729, 2.732, 23.413], [9.36, 6.026, 22.943], [3.885, 0.92, 21.569], [4.086, 6.008, 23.454], [9.081, 8.535, 16.117], [2.761, 1.116, 23.216], [9.397, 7.576, 17.992], [0.581, 8.731, 16.303], [7.837, 9.778, 19.093], [3.049, 5.794, 16.549], [4.687, 7.497, 13.202], [6.534, 2.551, 13.31], [6.854, 4.256, 14.75], [6.666, 1.358, 17.158], [1.214, 8.257, 18.374], [8.833, 5.043, 13.489], [1.985, 4.562, 14.839], [3.121, 8.253, 11.912], [1.122, 9.081, 14.198], [8.135, 9.996, 13.2], [9.173, 0.327, 16.633], [5.006, 10.02, 17.885], [9.926, 4.399, 15.452], [9.487, 8.577, 14.222], [3.212, 1.677, 16.546]]}, "structure_after_r2SCAN": {"cell_angstrom": [10.5, 10.5, 29.0], "elements": "O O O Si O O O Si Si Si O O O O Si O O O O O O O O O O Si Si O O O Si Si O Si O O Si O O O Si Si Si O Si O O Si O O O O O O O O Si O Si O O Si Si O Si O Si Si O Si O O O Hf O O Hf O O Hf O O O Hf O O Hf Hf Hf O O Hf Hf O O O Hf Hf O O O O O O O Hf O Hf Hf Hf O O O O O O O Hf O O Hf O O Hf O Hf O O O Hf Hf O Hf O O O O O O O O Hf Hf O O O Ca Y Y O O Y Ca O O Y Ca O O O O Ca", "tags": "100111011010110110000010100110101110001000001010011100100010110000110111221221111112122221112211212222122111121212221111221121111111212112222121111111111111111111", "positions_angstrom": [[10.67, 0.335, 12.413], [8.244, 7.063, 5.177], [1.873, 1.411, 6.996], [3.479, 5.406, 10.934], [3.262, 5.652, 12.504], [2.412, 6.265, 10.14], [1.326, 9.439, 7.265], [6.405, 5.025, 10.502], [9.867, 2.661, 9.659], [7.905, 9.722, 8.472], [4.854, 1.897, 13.894], [9.821, 8.393, 6.455], [7.195, 4.751, 11.834], [0.332, 2.977, 13.156], [4.308, 3.884, 6.386], [4.716, 9.622, 14.037], [3.594, 0.627, 11.882], [9.495, 9.501, 8.802], [7.973, 9.884, 5.262], [5.726, 4.216, 5.662], [7.394, 2.097, 5.529], [3.8, 10.243, 7.49], [8.843, 2.18, 11.13], [7.485, 3.846, 7.579], [7.283, 5.789, 9.332], [7.238, 3.66, 5.966], [0.405, 1.994, 6.746], [2.629, 0.471, 14.356], [5.868, 3.533, 9.982], [1.698, 5.361, 7.732], [6.145, 9.625, 11.121], [2.68, 9.256, 8.113], [3.381, 3.877, 10.452], [3.236, 9.7, 11.046], [0.763, 2.268, 10.565], [7.784, 0.582, 7.592], [1.443, 4.853, 6.202], [3.001, 4.612, 5.691], [5.03, 5.947, 10.732], [8.394, 4.509, 5.187], [8.338, 4.94, 8.437], [3.43, 1.327, 7.386], [1.965, 6.646, 8.671], [0.536, 7.417, 8.728], [10.423, 1.863, 11.961], [4.382, 4.26, 7.989], [9.364, 4.176, 9.471], [0.031, 8.687, 7.858], [7.431, 8.528, 7.434], [2.397, 9.779, 9.64], [4.696, 9.061, 10.547], [6.381, 0.546, 11.814], [0.649, 3.451, 6.109], [0.347, 5.81, 5.398], [7.154, 9.676, 9.836], [4.195, 2.248, 6.298], [9.213, 5.822, 5.714], [9.158, 5.789, 7.34], [4.002, 0.592, 13.51], [9.852, 1.128, 5.865], [2.485, 7.205, 14.314], [0.619, 3.604, 14.634], [8.248, 0.815, 6.038], [3.086, 7.684, 8.053], [8.273, 8.459, 6.019], [10.147, 2.132, 8.141], [1.898, 5.95, 13.464], [4.387, 3.313, 9.318], [3.798, 1.894, 8.858], [7.796, 0.798, 15.573], [0.478, 6.165, 12.853], [6.614, 8.449, 12.138], [9.271, 1.076, 21.026], [5.347, 9.913, 21.726], [1.064, 6.056, 17.109], [4.073, 2.77, 22.924], [5.546, 6.233, 21.414], [6.32, 2.934, 19.086], [9.52, 8.032, 20.47], [1.152, 4.685, 18.829], [10.114, 3.708, 17.619], [1.669, 6.528, 19.594], [1.024, 2.478, 19.438], [2.966, 7.796, 22.67], [5.398, 6.993, 14.902], [1.179, 4.446, 21.231], [5.44, 2.7, 21.384], [7.9, 1.033, 22.562], [0.509, 6.442, 21.214], [2.908, 9.41, 19.191], [8.646, 1.853, 18.496], [6.57, 0.813, 18.511], [2.726, 4.449, 22.533], [3.527, 9.75, 23.119], [9.004, 3.739, 20.784], [7.249, 6.966, 20.363], [0.108, 2.644, 21.49], [4.633, 4.177, 18.626], [6.146, 8.181, 22.215], [6.995, 6.021, 22.911], [3.933, 4.353, 20.888], [6.461, 4.419, 21.007], [3.646, 7.978, 17.039], [8.86, 9.554, 22.524], [1.272, 8.391, 21.761], [9.641, 5.66, 16.788], [1.862, 0.79, 17.387], [2.525, 0.905, 19.244], [8.326, 3.753, 18.895], [8.121, 7.655, 22.085], [6.376, 7.764, 17.454], [9.269, 2.703, 23.043], [5.082, 4.659, 16.732], [1.596, 2.779, 23.096], [1.697, 6.204, 22.975], [1.25, 0.787, 21.555], [0.345, 10.22, 19.055], [5.354, 8.88, 16.006], [0.947, 2.51, 15.752], [8.088, 1.382, 14.086], [10.358, 9.883, 20.962], [4.0, 7.823, 21.012], [5.745, 9.494, 19.725], [4.48, 8.163, 18.921], [6.284, 0.09, 23.301], [6.576, 5.535, 15.773], [8.394, 6.738, 15.397], [4.011, 2.051, 18.611], [4.922, 6.138, 19.256], [7.947, 7.965, 18.776], [10.471, 1.608, 17.496], [7.273, 9.692, 15.4], [8.033, 4.347, 22.409], [9.732, 5.51, 19.167], [6.564, 0.972, 20.997], [2.815, 4.25, 17.859], [7.748, 5.07, 17.435], [6.794, 2.786, 22.892], [9.425, 6.079, 22.421], [3.95, 0.974, 21.048], [4.152, 6.061, 22.933], [9.172, 8.729, 15.666], [2.826, 1.169, 22.694], [9.481, 7.701, 17.495], [0.653, 8.938, 15.882], [7.965, 9.862, 18.55], [3.145, 5.898, 16.178], [4.616, 7.65, 12.959], [6.803, 2.603, 12.85], [7.062, 4.352, 14.367], [6.86, 1.554, 16.602], [1.334, 8.402, 17.879], [8.822, 5.848, 13.318], [1.97, 4.59, 14.473], [2.584, 8.708, 12.175], [1.265, 9.301, 13.761], [8.435, 10.132, 12.586], [9.313, 0.43, 16.184], [5.152, 10.275, 17.325], [9.904, 4.603, 15.025], [9.577, 8.682, 13.78], [3.264, 1.951, 16.114]]}, "run_times": ["melt and quench of 2 cells with the learned potential PET-MAD, 64 runs (162 atoms): 2,284 to 5,014 s each on 4 vCPUs (AMD EPYC, Intel Xeon).", "r²SCAN relaxation, 128 runs (162 atoms): 101 to 951 s each on 16 vCPUs (AMD EPYC, Intel Xeon).", "HSE06 single point, 4 runs (162 atoms): 421 to 576 s each on 16 vCPUs (AMD EPYC)."]}